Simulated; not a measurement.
{"formula": "Ni2RuIr2", "space_group": "Immm", "property": "Bader charges", "method": {"name": "r²SCAN, with Bader's analysis of the density", "program": "our DFT code", "known_error": "In our tests on over 100 crystals, our DFT code's and VASP's mean charges of an element differed by 0.01 e in the median, and by about 0.3 e at most, in perchlorates, where our DFT code's match a calculation with all the electrons."}, "notes": ["A Bader charge is not an oxidation state: in a salt it's usually smaller, and in an alloy it also counts how the atoms share the space.", "Our own script averages the atoms' charges, and gives any maximum of the density on a bond between two like atoms of a non-metal or metalloid to those atoms.", "Electrons between the atoms, as in an electride, count as an atom's unless the density has a maximum there.", "The values leave out spin–orbit coupling.", "The remaining notes are on the crystal's structure and ground state.", "r²SCAN can give a metal moments that are too large, or that the real one lacks, and can choose the wrong order."], "structure": {"cell": {"a": 2.664, "b": 3.703, "c": 12.927}, "sites": [["Ni", "4i", 0, 0, 0.2028], ["Ru", "2a", 0, 0, 0], ["Ir", "4i", 0, 0, 0.3955]], "relaxed_in": "r²SCAN", "starting_structure": "a calculated one from the Alexandria database"}, "values": {"mean_charges_e": {"Ni": 0.2, "Ru": 0.28, "Ir": -0.34}, "mean_basin_volumes_Å3": {"Ni": 10.3, "Ru": 12.5, "Ir": 15.3}}, "ground_state": {"method": "r²SCAN", "program": "our DFT code", "energy_above_hull_meV_per_atom": 59, "magnetic_order": "ferromagnetic"}, "run_times": {"this_property": ["Our DFT code, r²SCAN single point with Bader charges (5 atoms, 1,600 k-points, spin-polarised): 68 s on 4 vCPUs (AMD EPYC)."]}}